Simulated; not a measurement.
{"formula": "CaCuScSe3", "space_group": "P2_1/m", "property": "band gap", "method": {"name": "HSE06, without phonons or spin–orbit coupling, but for the values that name the coupling", "program": "dft", "known_error": "In our tests on 80 compounds of Cu or Ag, HSE06 missed the measured gap by 0.35 eV on average, and was usually too narrow."}, "notes": ["Coordinates of k are in the reciprocal axes of the conventional cell."], "structure": {"cell": {"a": 7.959, "b": 3.889, "c": 8.827, "beta": 103.99}, "sites": [["Ca", "2e", 0.1953, 0.25, 0.2491], ["Cu", "2e", 0.0807, 0.25, 0.5837], ["Sc", "2e", 0.6757, 0.25, 0.1671], ["Se", "2e", 0.0969, 0.25, 0.8627], ["Se", "2e", 0.5664, 0.25, 0.8448], ["Se", "2e", 0.7554, 0.25, 0.4798]], "relaxed_in": "r²SCAN", "starting_structure": "a calculated one from the Alexandria database"}, "values": {"band_gap_eV": 1.23, "gap_type": "indirect, but nearly direct", "valence_top_at": "Γ", "conduction_bottom_at": "zone-boundary point k = (0, 0, 0.5)", "least_direct_gap_eV": 1.26, "least_direct_gap_at": "Γ", "band_gap_with_spin_orbit_eV": 1.22}, "ground_state": {"method": "r²SCAN", "program": "dft", "energy_above_hull_meV_per_atom": 0, "band_gap_eV": 0.58, "magnetic_order": "none"}, "notes_on_the_results": {"notes": ["The gap with spin–orbit coupling is HSE06's, less the 0.01 eV that the coupling takes from the gap in r²SCAN on this structure."]}, "run_times": {"this_property": ["HSE06 single point with band energies (12 atoms, 70 k-points, bands at 3 k-points): 48 s on 16 vCPUs (AMD EPYC).", "r²SCAN+SOC single point with band energies (12 atoms, 60 k-points, with a search for the band edges over many further k-points): 23 s on 16 vCPUs (AMD EPYC).", "Together these used 19 vCPU-minutes.", "Of these, the runs added for a study of the band edges with spin–orbit coupling (methods run: r²SCAN+SOC) used 6.1 vCPU-minutes.", "A calculation may also rest on runs that weren't added for it."]}}